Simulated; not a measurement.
{"material": "amorphous Ta₄₉Ti₃₄B₁₇", "nominal_atomic_percent": {"B": 17.0, "Ta": 49.0, "Ti": 34.0}, "how_its_cells_were_made": "The learned potential PET-MAD-S 1.6 cooled 6 melts of about 100 atoms (starting temperature 4500 K) at 120 K/ps, with its pressure corrected to DFT's, to 45% of their starting temperature, and then to 300 K in a few ps. VASP, in r²SCAN at one k-point, without spin, then relaxed each glass's atoms and volume at 0 K. So fast a quench leaves more disorder than a real glass has, and the composition may really crystallise or unmix.", "cell": "Number 1 of 6. One cell's values scatter about the glass's.", "atoms_in_the_cell": {"B": 17, "Ta": 49, "Ti": 34}, "structure": {"method": "A learned potential's quench, relaxed in r²SCAN by VASP.", "cubic_cell_side_angstrom": 11.693, "positions_angstrom": {"B": [[10.96, 1.16, 5.57], [6.54, 9.86, 9.43], [3.62, 6.97, 7.1], [5.15, 7.08, 6.1], [1.65, 9.3, 1.82], [6.31, 9.64, 3.84], [9.8, 7.32, 8.94], [11.22, 2.5, 0.84], [3.07, 5.41, 6.5], [0.72, 9.07, 10.22], [9.11, 5.4, 5.63], [9.99, 9.78, 6.4], [4.59, 9.41, 3.54], [6.8, 5.21, 3.49], [5.01, 4.0, 9.69], [1.3, 3.06, 3.16], [2.97, 1.09, 8.44]], "Ta": [[4.34, 10.75, 8.72], [8.29, 9.6, 2.76], [0.26, 6.48, 9.38], [3.29, 0.22, 6.33], [11.09, 5.75, 4.63], [2.65, 8.06, 9.21], [2.91, 9.65, 11.39], [5.54, 0.08, 3.94], [10.31, 3.13, 9.09], [3.19, 0.73, 10.9], [0.59, 4.33, 11.25], [1.81, 4.44, 4.85], [10.81, 9.27, 1.7], [9.76, 0.22, 7.34], [7.96, 10.08, 11.36], [0.77, 7.46, 0.34], [4.8, 1.5, 1.41], [2.39, 4.99, 2.17], [0.68, 4.47, 7.4], [10.76, 8.69, 4.49], [3.67, 8.0, 1.92], [7.34, 7.65, 0.99], [1.52, 11.0, 8.96], [3.16, 11.18, 2.16], [7.83, 2.31, 7.75], [1.38, 1.3, 4.62], [5.49, 5.15, 7.61], [7.59, 7.23, 9.73], [7.3, 4.15, 5.7], [1.26, 7.09, 6.45], [6.42, 2.96, 3.16], [3.04, 5.32, 8.86], [2.41, 9.73, 4.33], [1.61, 1.9, 1.32], [11.45, 8.97, 8.07], [10.08, 8.4, 10.87], [10.68, 2.07, 3.23], [10.12, 0.36, 0.84], [5.17, 9.55, 5.8], [1.11, 7.35, 3.13], [5.43, 5.93, 10.72], [9.0, 4.18, 3.5], [5.32, 8.7, 10.97], [6.25, 2.87, 11.47], [3.54, 3.67, 11.57], [5.41, 8.1, 8.21], [0.44, 10.81, 6.11], [9.73, 5.65, 10.87], [5.75, 10.1, 1.61]], "Ti": [[6.0, 7.45, 3.75], [10.56, 10.86, 9.92], [7.57, 5.05, 1.17], [3.44, 7.16, 4.65], [4.77, 4.84, 4.77], [8.13, 1.45, 5.08], [8.6, 9.38, 8.36], [6.77, 11.44, 7.58], [10.14, 3.23, 6.07], [9.21, 3.1, 0.48], [1.98, 2.85, 9.43], [0.83, 10.87, 0.21], [11.44, 4.41, 2.13], [8.47, 6.87, 3.94], [3.61, 2.5, 3.59], [2.93, 6.33, 11.47], [2.73, 9.27, 6.92], [5.0, 5.2, 1.92], [8.41, 1.02, 10.18], [7.49, 4.22, 9.7], [7.35, 6.95, 6.51], [10.08, 6.74, 1.88], [0.73, 1.65, 7.32], [5.55, 1.96, 5.94], [9.88, 11.32, 4.31], [7.94, 9.64, 5.47], [0.44, 11.13, 2.9], [7.72, 0.81, 1.77], [5.84, 11.65, 10.86], [11.67, 1.48, 10.54], [5.08, 1.94, 8.84], [9.22, 5.19, 7.97], [3.18, 3.07, 6.87], [9.96, 7.34, 6.65]]}}, "density": {"method": "The volume that VASP's r²SCAN gave after the learned potential's quench.", "known_error": "Against 31 measured amorphous metals it was 3% high on average, and its root-mean-square error in a change was 9%.", "g_per_cm3": 11.1}, "resistivity": {"method": "Calculated by the Kubo–Greenwood formula, in r²SCAN without spin, by our plane-wave PAW DFT code, at 500 eV on a shifted 3×3×3 mesh. The formula's delta function is broadened to a half-width of 0.1 eV at 1/e of its height. The conductivity is averaged over the axes. The structure is VASP's relaxed one, with no thermal motion, so the temperature enters only by the Fermi function. Spin–orbit coupling, localisation beyond the cell, and a real sample's impurities, voids and surfaces are left out.", "known_error": "It narrowly missed our bar on 93 measured amorphous metals with under 40% of Mn, Fe and Co. It was about 10% low on average, and the root-mean-square error of the logarithm was 26% (32% among films), against 53% for one constant. By a split made afterwards, the 71 that are based on transition metals give 21% against 28%, with 83% of clearly different pairs in the right order, where our bar is 85%. All ten that measure over 300 µΩ cm came out at 0.4 to 0.7 of that. Only one of the 93 held nitrogen, and none was a boride or phosphide of an early transition metal.", "at_300_k_microohm_cm": 167.0, "at_other_broadenings_microohm_cm": {"0.05 eV": 169.0, "0.2 eV": 164.0, "0.4 eV": 159.0}, "notes_on_the_results": {"cautions": ["Among the checked alloys that were calculated at 100 to 200 µΩ cm, one constant did as well as this method (22%), so a small difference from another such alloy may not be real."]}}, "density_of_states": {"method": "Our sums over the same levels, in r²SCAN without spin, by our plane-wave PAW DFT code, each broadened by exp(−x²/s²) with s = 0.15 eV, and counting both spins.", "known_error": "It wasn't checked against measurements. A measured Sommerfeld coefficient is larger than the bare one, by the electrons' coupling to vibrations and spins.", "at_the_fermi_level_per_ev_and_atom": 0.83}, "run_times": ["r²SCAN ground state and Kubo–Greenwood sums in our DFT code (100 atoms): 287 s on 16 vCPUs (AMD EPYC)."]}